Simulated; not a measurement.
{"formula": "Pt3Ge", "space_group": "I4/mcm", "property": "Seebeck coefficient against doping and temperature", "of": {"carriers": "holes"}, "method": {"name": "Boltzmann equation at a constant relaxation time, on r²SCAN's bands with spin–orbit coupling", "program": "The DFT code and BoltzTraP2 26.3.1", "known_error": "In our tests on six undoped semimetals at 300 K, it had the wrong sign in four, and missed the measured coefficients by 9 to 177 μV/K. Our only test on a doped crystal whose bands overlap by over 0.1 eV in r²SCAN was Cu₃SbSe₄, which is really a semiconductor, and there it missed measured coefficients by up to 340 μV/K."}, "notes": ["BoltzTraP2 interpolated the bands from 645 k-points that symmetry leaves distinct, and misses further points near the edges by about 1 meV.", "Each mass is that of one parabolic band with as many holes and the same conductivity or Seebeck coefficient. Those are of the holes alone, and count the undoped crystal's own among them.", "The values without an axis are for grains of all orientations side by side.", "While one sign of carrier conducts, the coefficient depends on how the relaxation time changes with energy, and not on its length. The second set of values has scattering in proportion to the density of states, which in doped crystals missed measurements by more, nearly always falling short, and sometimes had the wrong sign. Among undoped semimetals it had the measured sign in CoSi, NbP, NbAs and TaAs, but on r²SCAN's bands not in Fe₂VAl.", "Doping only moves the Fermi level in the static crystal's bands, which is crude at 10²¹ per cm³. Phonon drag and polarons are left out, and whether the crystal can be so doped or so heated isn't calculated.", "The remaining notes are on the crystal's structure and ground state.", "A real form can lie above another if it is made at high pressure or temperature. DFT can also misrank two forms, as r²SCAN puts rutile above anatase, and hcp Co above bcc."], "caution": "Some of these results are doubtful; see the notes after them.", "values": {"net_doping_per_cm3": [1e+18, 1e+19, 1e+20, 1e+21], "seebeck_coefficient_microvolt_per_K": {"300 K": [39, 40, 48, 62], "600 K": [31, 32, 39, 75], "900 K": [18, 19, 24, 59]}, "seebeck_coefficient_with_scattering_by_density_of_states_microvolt_per_K": {"300 K": [-40, -39, -35, 5], "600 K": [-44, -44, -44, -27], "900 K": [-40, -40, -41, -39]}, "seebeck_coefficient_by_axis_microvolt_per_K": {"a": {"300 K": [33, 34, 44, 64], "600 K": [17, 18, 27, 72], "900 K": [4, 5, 10, 51]}, "c": {"300 K": [48, 49, 54, 59], "600 K": [57, 57, 62, 79], "900 K": [47, 48, 51, 73]}}, "conductivity_over_relaxation_time_1e18_per_ohm_m_s": {"300 K": [35, 35, 37, 62], "600 K": [46, 46, 47, 62], "900 K": [58, 58, 58, 67]}, "conductivity_over_relaxation_time_by_axis_1e18_per_ohm_m_s": {"a": {"300 K": [32, 32, 34, 57], "600 K": [45, 45, 46, 59], "900 K": [59, 59, 59, 65]}, "c": {"300 K": [40, 41, 43, 72], "600 K": [48, 48, 50, 70], "900 K": [56, 56, 57, 70]}}, "undoped_seebeck_coefficient_microvolt_per_K": {"300 K": 39, "600 K": 31, "900 K": 18}, "undoped_seebeck_coefficient_with_scattering_by_density_of_states_microvolt_per_K": {"300 K": -40, "600 K": -44, "900 K": -40}, "undoped_seebeck_coefficient_by_axis_microvolt_per_K": {"a": {"300 K": 32, "600 K": 17, "900 K": 4}, "c": {"300 K": 48, "600 K": 57, "900 K": 47}}, "undoped_conductivity_over_relaxation_time_1e18_per_ohm_m_s": {"300 K": 35, "600 K": 46, "900 K": 58}, "undoped_conductivity_over_relaxation_time_by_axis_1e18_per_ohm_m_s": {"a": {"300 K": 32, "600 K": 45, "900 K": 59}, "c": {"300 K": 40, "600 K": 48, "900 K": 56}}, "undoped_carriers_of_each_sign_per_cm3": {"300 K": 2.8e+20, "600 K": 4.5e+20, "900 K": 7e+20}, "fermi_level_below_the_valence_band_top_eV": {"300 K": [0.05, 0.05, 0.06, 0.12], "600 K": [0.03, 0.03, 0.04, 0.1], "900 K": [0.0, 0.0, 0.01, 0.07]}, "conductivity_mass_in_electron_masses": {"300 K": [0.52, 0.52, 0.53, 0.62], "600 K": [0.66, 0.66, 0.67, 0.73], "900 K": [0.84, 0.84, 0.84, 0.9]}, "seebeck_mass_in_electron_masses": {"300 K": [3.2, 3.2, 3.2, 3.4], "600 K": [3.2, 3.2, 3.2, 3.2], "900 K": [3.0, 3.0, 3.0, 2.9]}, "highest_power_factor_over_relaxation_time_1e10_W_per_m_K2_s": {"300 K": 24, "600 K": 35, "900 K": 23}, "doping_at_that_power_factor_per_cm3": {"300 K": 1e+21, "600 K": 1e+21, "900 K": 1e+21}, "seebeck_coefficient_at_that_power_factor_microvolt_per_K": {"300 K": 62, "600 K": 75, "900 K": 59}, "overlap_of_these_bands_eV": 0.26}, "structure": {"cell": {"a": 5.531, "c": 7.989}, "sites": [["Pt", "4a", 0, 0, 0.25], ["Pt", "8h", 0.1914, 0.6914, 0], ["Ge", "4b", 0, 0.5, 0.25]], "relaxed_in": "r²SCAN", "starting_structure": "a calculated one from the Materials Project"}, "ground_state": {"method": "r²SCAN", "program": "dft", "energy_above_hull_meV_per_atom": 13, "magnetic_order": "none"}, "notes_on_the_results": {"notes": ["The undoped crystal's own electrons and holes change the coefficient by 10 μV/K or more up to 10²¹ per cm³ at 300 K, up to 10²¹ at 600 K and up to 10²¹ at 900 K, and the second set's often at heavier doping and lower temperature too. Those values hang on the overlap, and on giving electrons and holes the same relaxation time. HSE06 gives these bands no gap.", "The bands have an overlap of 0.26 eV, against an overlap of 0.48 eV without spin–orbit coupling. A narrow gap or an overlap can change much with the method, and these results with it.", "Within 0.3 eV of their top, the valence bands have maxima at a point near k = (0.13, 0.13, 0) (4 valleys), at the zone-boundary point k = (0.5, 0.5, 0) (2 valleys), at a point near k = (0.26, 0, 0.34) (8 valleys, 0.02 eV lower) and at a point near k = (0, 0, 0.58) (2 valleys, 0.03 eV lower). Here k is in the reciprocal axes of the conventional cell. Valleys with a barrier of under 15 meV between them count as one.", "If the real crystal has a gap, even HSE06 may leave it too narrow or closed, since the structure was relaxed without one, which can move the bonds that set it.", "The undoped values hang on the overlap, and the coefficient above all on the assumption that electrons and holes have the same relaxation time. At 300, 600 and 900 K the two sets disagree even in its sign, so the bands alone don't settle it.", "The highest power factor is sought among the dopings of 10¹⁷ to 10²¹ per cm³ that give the coefficient the carriers' own sign, and leave the Fermi level within 0.5 eV of the overlap. At 300, 600 and 900 K it is still rising at one of those limits. At 300, 600 and 900 K its coefficient is under 100 μV/K in size, so the carriers' own conduction of heat would leave a poor thermoelectric.", "The remaining notes are on the crystal's structure and ground state.", "Another structure of this formula, one built by analogy with a form of Pt₃Si, in space group C2/m, lies 11 meV per atom below the crystal.", "Spin–orbit coupling takes the ground state's density of states at the Fermi level from 0.17 to 0.20 per eV per atom."]}, "run_times": {"this_property": ["r²SCAN+SOC single point with band energies, 4 runs (8 atoms, 432 k-points): from 23 s (bands at 40 k-points) to 90 s (bands at 251 k-points) on 16 vCPUs (AMD EPYC), summing to 4.0 min.", "BoltzTraP2, band interpolation and Boltzmann transport (8 atoms, 11 bands, 645 irreducible k-points): 25 s on 4 vCPUs (AMD EPYC).", "BoltzTraP2, band interpolation and search for valleys (8 atoms, 11 bands, 645 irreducible k-points): 19 s on 4 vCPUs (AMD EPYC).", "Together these used 66 vCPU-minutes."]}}